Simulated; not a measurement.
{"title": "GeH₂(g) → GeH₂*, at neighbouring atoms of two dimers in one row (bare Ge and bare Ge) on Ge(001)-2×1", "sort": "addition to dangling bonds", "process": "epitaxy on Ge from the vapour, or its doping, pretreatment or contamination", "equation": "GeH₂(g) → GeH₂*", "surface": "Ge(001)-2×1: rows of dimers, eight to a cell. It is clean. The site is neighbouring atoms of two dimers in one row (Ge and Ge), which are bare. In the equation, * marks a group on the surface.", "molecules": ["germylene"], "series": [{"series": "addition to dangling bonds, as the reaction changes (crystal: Ge; face: (001)-2×1; cover of the other sites: none; at neighbouring atoms of two dimers in one row (bare Ge and bare Ge))", "what_changes": "the reaction", "here": "GeH₂(g) → GeH₂*"}, {"series": "addition to dangling bonds, as the crystal changes (reaction: GeH₂(g) → GeH₂*; face: (001)-2×1; cover of the other sites: none; site: neighbouring atoms of two dimers in one row)", "what_changes": "the crystal", "here": "Ge, at neighbouring atoms of two dimers in one row (bare Ge and bare Ge)"}, {"series": "addition to dangling bonds, as the site changes (reaction: GeH₂(g) → GeH₂*; crystal: Ge; face: (001)-2×1; cover of the other sites: none)", "what_changes": "the site", "here": "at neighbouring atoms of two dimers in one row (bare Ge and bare Ge)"}], "method": {"slab": "The slab has 7 atomic layers, and was built at the bulk's r²SCAN+rVV10 lattice constants. Its lowest two layers are held, as is the underside's ending of H. The top's reconstruction and cover were chosen, and weren't tested against others. For this record DFT relaxed all but the 64 held atoms of the slab's 144 (Ge₁₁₂H₃₂), in a periodic cell of 16.00 by 16.00 Å at 90° (2.56 nm²) that is 27.5 Å high.", "dft": "Plane-wave PAW DFT in our DFT code, with a cutoff of 510 eV (around which the plane waves fade out), the single k-point (0.25, 0.25), Gaussian smearing of 0.02 eV and a dipole correction. Each gas is one molecule in a box, at the same cutoff. Structures were converged on r²SCAN+rVV10's own forces, to 0.03 eV/Å unless a doubt says otherwise, by our optimiser, in which a learned potential only chooses the next point. Each energy is then a single point with a search for lower electronic states, magnetic ones included. The values in HSE06-D3(BJ), rev-vdW-DF2 and RPBE are such single points on r²SCAN+rVV10's structures, and not those methods' own minima or saddles. RPBE has no dispersion term, so can put a state that dispersion binds, as it does a large adsorbed molecule, far too high.", "search": "Paths were searched with the potential PET-MAD (PET-MAD-S 1.6, learned from r²SCAN without spin), with D3(BJ) added. From 1 choice of reacting atoms it relaxed 96 poses with the bonds half made, tried to climb from 4 of them to saddles, and drove the bonds from 10 other starts, and found 10 paths, repeats included. One of the lowest paths was then tried in DFT. A lower path, or another reaction altogether, may exist. Any barrier between the gas and the path's start wasn't searched for in DFT.", "zero_point_terms": "They are harmonic, from the vibrations of 10 atoms at and around the reacting bonds, with all the others held. Each is for r²SCAN+rVV10's own states, and needn't suit a method whose value is between others."}, "known_errors": ["This sort of step missed our check against measurements. Against the measured activation energy of acetylene's sticking on Si(001), with zero-point terms added and the lowest of our mechanisms, r²SCAN+rVV10 was 0.50 eV too low (311% of its size). On the same structures the error was 0.48 eV (302%) in HSE06-D3(BJ), 0.41 eV (255%) in rev-vdW-DF2, 0.01 eV (6%) in RPBE. An apparent activation energy of sticking is only a rough measure of the saddle's energy from the gas.", "In 94 random steps of this kind, a second search with two to four times the tries found a path more than 0.1 eV lower, or one with no barrier, in 6, where barriers averaged 1.0 eV. Six slower ones hadn't ended, and neither search can find a mechanism that wasn't among its routes.", "On our structures, mostly of non-metals, VASP's single points repeated 133 of r²SCAN+rVV10's barriers to 0.008 eV on average (1% of their mean size), and 159 reaction energies to 0.012 eV (1%). A finer k-mesh moved such values by under 0.01 eV on average (under 1%), and by 0.17 eV at most.", "Energies are electronic ones, extrapolated to no smearing, with no zero-point, thermal or entropy terms and no spin–orbit coupling. They hold for this slab and coverage, and the slab's size wasn't varied for this case."], "reacting_bonds": {"site_and_mechanism": "the Ge atom bridges the two sites", "bonds_to_form": ["Ge145–Ge11", "Ge145–Ge15"]}, "outcome": "No barrier was found along this path. DFT followed it downhill to the reacted state. It starts 0.33 eV below the reactants apart, with the gas's nearest atom 3.9 Å from one of the surface's.", "values": [{"quantity": "barrier from the path's start to its end", "definition": "No saddle was found, in r²SCAN+rVV10. The other methods didn't test that.", "eV": {"r²SCAN+rVV10": 0.0}}, {"quantity": "reaction energy", "definition": "The energy of the path's end less that of the reactants apart. It's negative where the step releases energy. The product is the minimum in which this path ends, and may not be the lowest.", "eV": {"r²SCAN+rVV10": -2.55, "HSE06-D3(BJ)": -2.48, "rev-vdW-DF2": -2.15, "RPBE": -1.75}, "agreement": "The slab's 3 methods with dispersion agree on the sign, and span 0.40 eV, or 16% of r²SCAN+rVV10's value. RPBE, without dispersion, has the same sign as r²SCAN+rVV10.", "zero_point_term_to_add_eV": {"r²SCAN+rVV10": 0.13}}], "states": {"about": "All of these are r²SCAN+rVV10's, unless a key names another method. An atom's number is its place in the cell, and a bonded neighbour is any atom within about 1.3 times the sum of the covalent radii, which at a saddle can be a mere contact. Energies count from the surface before the step, with any arriving gas far away. Stiff vibrations are the harmonic ones above 1300 cm⁻¹, of the atoms around the reacting bonds alone. Bader's charges are left out where their basins were doubtful, and on a slab with covalent bonds between like atoms, where their signs can mislead. Löwdin's are on another scale, and are too positive by the electrons that their orbitals miss, as their mean shows. A slab's gap and edges are those of the whole thin slab at its k-points, surface states and underside included, so they aren't the material's own. Those points omit Γ, so they can overstate even the slab's gap, and serve only to compare states. Where a molecule has no bound empty level, its LUMO is a state of its box. The dipole is the whole cell's, and is positive where its positive end is on top.", "in_order": [{"state": "the surface before the step", "is": "a minimum", "bonded_neighbours_Å": {"Ge11": "Ge27 2.44, Ge23 2.44, Ge12 2.53", "Ge15": "Ge27 2.53, Ge16 2.53, Ge31 2.53"}, "loewdin_charges_e": {"Ge11": 0.2, "Ge15": -0.09, "mean of all atoms": 0.03}, "gap_eV": {"r²SCAN+rVV10": 0.72, "HSE06-D3(BJ)": 1.07}, "band_edges_from_the_vacuum_eV": {"r²SCAN+rVV10": {"highest_filled": -5.14, "lowest_empty": -4.41}, "HSE06-D3(BJ)": {"highest_filled": -5.23, "lowest_empty": -4.15}}, "dipole_e_Å": -0.1}, {"state": "the arriving gas", "is": "a molecule of GeH₂", "stiff_vibrations_per_cm": [1905, 1916], "bonded_neighbours_Å": {"Ge145": "H146 1.59, H147 1.59"}, "loewdin_charges_e": {"Ge145": 0.25, "mean of all atoms": 0.04}, "homo_lumo_gap_eV": {"r²SCAN+rVV10": 2.47, "HSE06-D3(BJ)": 3.18}}, {"state": "the path's start", "is": "no minimum, but the point from which DFT's free relaxation began, as the potential's search placed it", "energy_eV": -0.33, "lengths_Å": {"Ge145–Ge11": 4.45, "Ge145–Ge15": 3.88}}, {"state": "the path's end", "is": "a minimum", "energy_eV": -2.55, "lengths_Å": {"Ge145–Ge11": 2.52, "Ge145–Ge15": 2.53}, "stiff_vibrations_per_cm": [2034, 2067], "bonded_neighbours_Å": {"Ge11": "Ge27 2.45, Ge145 2.52, Ge23 2.55, Ge12 2.58", "Ge15": "Ge27 2.45, Ge16 2.50, Ge31 2.52, Ge145 2.53", "Ge145": "H147 1.54, H146 1.54, Ge11 2.52, Ge15 2.53"}, "loewdin_charges_e": {"Ge11": -0.01, "Ge15": -0.02, "Ge145": 0.24, "mean of all atoms": 0.03}, "gap_eV": {"r²SCAN+rVV10": 0.72, "HSE06-D3(BJ)": 1.07}, "dipole_e_Å": -0.06}]}, "structures": {"about": "Positions in Å of the reacting groups and the atoms that hold them, with the vacuum along +z. The slab is periodic in its plane, so two bonded atoms may be printed a cell apart. The minima and saddles are r²SCAN+rVV10's.", "the path's start": "Ge11 8.98 7.98 14.99; Ge12 11.40 7.99 15.78; Ge15 8.64 11.94 15.79; Ge16 11.03 11.98 14.95; Ge23 8.09 5.86 14.15; Ge27 8.09 10.10 14.15; Ge31 8.08 13.84 14.19; Ge145 8.50 9.80 19.02; H146 7.43 10.40 20.03; H147 9.70 10.23 19.96", "the path's end": "Ge11 8.84 8.23 15.34; Ge12 11.38 8.08 15.78; Ge15 8.69 11.76 15.33; Ge16 11.14 11.96 14.88; Ge23 8.08 6.03 14.29; Ge27 8.16 9.96 13.75; Ge31 8.02 13.92 14.21; Ge145 8.07 9.96 17.00; H146 6.54 10.07 17.11; H147 8.66 10.07 18.41"}, "run_times": ["relaxations with the learned potential PET-MAD and D3(BJ) (144 atoms): 27 s on 8 vCPUs (AMD EPYC).", "r²SCAN+rVV10 relaxation in our DFT code, with the learned potential PET-MAD choosing the steps, 5 runs (144 to 149 atoms): 70 to 1,003 s each on 16 vCPUs (AMD EPYC, Intel Xeon).", "r²SCAN+rVV10 single point in our DFT code, with a search for lower electronic states, 5 runs (144 to 147 atoms): 153 to 688 s each on 16 vCPUs (AMD EPYC, Intel Xeon).", "search for the step's paths with the learned potential PET-MAD and D3(BJ) (147 atoms): 3,692 s on 16 vCPUs (Intel Xeon).", "r²SCAN+rVV10 relaxation of a molecule in our DFT code, with the learned potential PET-MAD choosing the steps (3 atoms): 18 s on 8 vCPUs (AMD EPYC).", "r²SCAN+rVV10 single point of a molecule in our DFT code, with a search for lower electronic states (3 atoms): 21 s on 8 vCPUs (AMD EPYC).", "r²SCAN+rVV10 search for saddles and their ends in our DFT code, with the learned potential PET-MAD choosing the steps (147 atoms): 909 s on 16 vCPUs (Intel Xeon).", "rev-vdW-DF2 single point of a molecule in our DFT code, with a search for lower electronic states (3 atoms): 18 s on 8 vCPUs (AMD EPYC).", "RPBE single point of a molecule in our DFT code, with a search for lower electronic states (3 atoms): 14 s on 8 vCPUs (AMD EPYC).", "HSE06-D3(BJ) single point of a molecule in our DFT code, with a search for lower electronic states (3 atoms): 18 s on 8 vCPUs (AMD EPYC).", "rev-vdW-DF2 single point in our DFT code, with a search for lower electronic states, 2 runs (144 to 147 atoms): 159 to 381 s each on 16 vCPUs (AMD EPYC, Intel Xeon).", "RPBE single point in our DFT code, with a search for lower electronic states, 2 runs (144 to 147 atoms): 130 to 176 s each on 16 vCPUs (AMD EPYC).", "HSE06-D3(BJ) single point in our DFT code, with a search for lower electronic states (144 atoms): 44 s on one H200.", "HSE06-D3(BJ) single point in our DFT code, with a search for lower electronic states (147 atoms): 39 s on one H100.", "r²SCAN+rVV10 force constants by finite differences in our DFT code, 2 runs (144 to 147 atoms): 954 to 1,630 s each on 16 vCPUs (AMD EPYC).", "r²SCAN+rVV10 force constants by finite differences in our DFT code (3 atoms): 59 s on 8 vCPUs (Intel Xeon)."]}